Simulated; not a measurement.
{"formula": "Ba2(CN2)Cl2", "space_group": "C2/m", "property": "lattice thermal conductivity", "of": {"temperature_K": 600}, "method": {"name": "the phonons' Boltzmann equation with three-phonon, four-phonon and isotope scattering, and wave-like tunnelling between branches, on forces from r²SCAN+rVV10", "program": "The DFT code, phono3py 4.13 and FourPhonon 1.3, with our own scripts for the force constants", "known_error": "In our tests near 300 K, some in PBEsol, crystals that were too anharmonic for this method or had imaginary modes came out at 0.3 to 4 times the measured value."}, "notes": ["The crystal is taken as perfectly ordered, and any mixing of its elements on one kind of site, as in a solid solution, would usually lower the conductivity, and greatly if their masses differ widely.", "Wavevectors q are in the reciprocal axes of the conventional cell.", "The remaining notes are on the crystal's structure and ground state.", "The gap in r²SCAN+rVV10 is typically 20 to 30% too narrow, by our tests."], "caution": "Some of these results are doubtful; see the notes after them.", "structure": {"cell": {"a": 10.008, "b": 4.559, "c": 7.557, "beta": 97.31}, "sites": [["Ba", "4i", 0.3224, 0, 0.229], ["C", "2a", 0, 0, 0], ["N", "4i", 0.1119, 0, 0.9485], ["Cl", "4i", 0.3662, 0, 0.6519]], "relaxed_in": "r²SCAN+rVV10", "starting_structure": "a calculated one, made by putting other elements into a structure from the Materials Project or the Crystallography Open Database and relaxing it with the learned potential PET-OMat"}, "values": {"conductivity_W_per_m_K": null}, "ground_state": {"method": "r²SCAN+rVV10", "program": "dft", "energy_above_hull_meV_per_atom": 0, "magnetic_order": "none"}, "notes_on_the_results": {"notes": ["The conductivity isn't settled, since the calculation gives its phonons a mean width of 8.2% of their frequencies, which is too wide for the method, whose limit is 8%. That width may be the method's error, since the crystal has stiff bonds, with phonons up to 2081 cm⁻¹, and where such bonds swing, as in a molecular ion, this method can overstate four-phonon scattering. Without four-phonon scattering, whose calculated rates are unsure once they are so high, the mean width would be 3.0%. The fitted force constants give no imaginary phonon.", "The solution itself came to 1.53 W/(m K), as a mean over directions. That and the figures below may be far off, and count as no values. In our tests, crystals that were too anharmonic mostly came out at 0.4 to 0.9 times their measured conductivities, but CuI at 4 times. The force constants were fitted to the forces in 206 randomly displaced supercells, with Born charges found by perturbation theory with r²SCAN.", "By direction, the solution came to 1.72 W/(m K) along a, 1.50 along b and 1.41 along c, and its principal values are 1.33, 1.50 and 1.77. The lowest lies 18° from the normal to a and b.", "The heat capacity is 1.54 MJ/(m³ K). In displacements as large as classical thermal motion's, the cubic forces are 25% of the harmonic ones. The strongest bonds set that figure, which says little of a loosely held atom. Over all the modes, most of which carry little heat, the phonons' widths are on average 8.2% of their frequencies, and would be 3.0% without four-phonon scattering. Four-phonon collisions make 28% of the scattering of those that carry the heat.", "Half of the heat is carried by phonons below 44 cm⁻¹, and nine tenths below 102, in a spectrum that reaches 2081 and whose widest gap runs from 1291 to 2005. Half is carried by free paths of over 10 nm, in modes that hold 1.8% of the heat capacity. Half is carried by phonons that are faster than 1.9 km/s, and half by those that live longer than 4.8 ps. These medians follow whichever modes still carry the heat, so more scattering can raise them.", "By frequency, in steps of 20 cm⁻¹ from zero, the shares of the heat are 15, 30, 23, 13, 8, 5 and 1%, with 5% above 140. By branch, counted from the lowest at each wavevector, the first 6 carry 20, 25, 30, 8, 7 and 4%, and the other 15 together 6%.", "These are the 8 modes with the largest shares of the heat on this mesh of 1,638 wavevectors, each with its number of equivalent wavevectors, its frequency, speed and lifetime, and their joint share: branch 3 at q = (1/7, 1/13, 0), ×4, 28 cm⁻¹, 3.8 km/s, 17 ps, 1.9%; branch 3 at q = (1/7, 0, −1/9), ×2, 29 cm⁻¹, 4.5 km/s, 24 ps, 1.8%; branch 3 at q = (0, 1/13, 0), ×2, 21 cm⁻¹, 3.8 km/s, 26 ps, 1.8%; branch 3 at q = (0, 1/13, 1/9), ×4, 28 cm⁻¹, 3.7 km/s, 17 ps, 1.8%; branch 3 at q = (1/7, 0, 0), ×2, 22 cm⁻¹, 4.6 km/s, 20 ps, 1.6%; branch 2 at q = (0, 0, 1/9), ×2, 11 cm⁻¹, 2.3 km/s, 71 ps, 1.5%; branch 3 at q = (0, 0, 1/9), ×2, 18 cm⁻¹, 3.5 km/s, 28 ps, 1.4%; branch 2 at q = (0, 1/13, 1/9), ×4, 14 cm⁻¹, 2.1 km/s, 37 ps, 1.3%. The modes nearest Γ also stand for the longer waves that the mesh misses, so their shares, and those of the lowest frequencies, depend on the mesh. The four-phonon rates are sampled at random, so the lifetime and share of a mode that is scattered mostly that way can be far off.", "It would be the same with one isotope of each element, and 1% lower by relaxation times, which treat every collision as resisting the flow. Tunnelling between modes gives 15% of it, or 0.23 W/(m K), which is left out of the shares of the heat above. Our own correction for the longest sound waves, which phono3py's mesh samples poorly, gives 8% of the conductivity. In grains of 100 nm, whose walls scatter every phonon, it is 1.28 W/(m K), or 84% as much. That includes 0.23 W/(m K) of tunnelling, which was calculated again with the walls' scattering added to the modes' widths. Of the heat in those grains, tunnelling aside, half is carried below 49 cm⁻¹ and nine tenths below 109, and the lowest three branches carry 70%. With tunnelling, the conductivity within such a grain is 1.46 W/(m K) along a, 1.26 along b and 1.16 along c. Tunnelling isn't calculated again for the mean value with one isotope of each element, but is held at 0.23 W/(m K). No value is given without four-phonon scattering, since it came out over three times as high or unphysical, as can happen where a mode has almost no three-phonon decay on the mesh.", "By the fitted force constants, the lowest optical mode at Γ is 67 cm⁻¹, moving the atoms mostly along a, with 87% of its kinetic energy on Ba and 12% on Cl; and the lowest mode of the waves that double the cell, at q = (0, 0, 1/2), is 28 cm⁻¹, moving the atoms mostly along b, with 76% of its kinetic energy on Ba and 13% on Cl. Under 40 cm⁻¹ the fit can be off by tens of cm⁻¹, and can hide a weak instability. A mode can be low because its atoms are heavy, so these shares needn't show which atom is held most loosely.", "At 600 K its phonons are strongly damped. Heat then also shifts their frequencies, which is left out, and can change the value by a third or more. The widths and the four-phonon share may be too high, and the conductivity too low, since the crystal has stiff bonds, with phonons up to 2081 cm⁻¹, and where such bonds swing, as in a molecular ion, this method can overstate four-phonon scattering.", "A separate calculation of its harmonic spectrum, by frozen waves, found no imaginary mode at its own wavevectors."]}, "run_times": {"this_property": ["Drawing of randomly displaced supercells: 2 s on 4 vCPUs (Intel Xeon).", "r²SCAN+rVV10 single point, 166 runs: from 11 s (21 atoms, 6 k-points) to 39 s (28 atoms, 2×2×2 k-mesh) on 4 vCPUs (Intel Xeon), summing to 54 min.", "r²SCAN+rVV10 single point, 44 runs (35 atoms): from 3 s to 13 s (both of those: 6 k-points) on 16 vCPUs, summing to 5.8 min.", "r²SCAN DFPT permittivity and Born charges with their ground state (7 atoms, 60 k-points, further k-points of its own for the field's response): 9 s on 16 vCPUs (Intel Xeon).", "phono3py and FourPhonon, phonon Boltzmann transport with three-phonon scattering and randomly sampled four-phonon processes, after a fit of force constants to given forces (7 atoms, 1,638 three-phonon q-points): 5.2 min on 16 vCPUs (AMD EPYC).", "Together these used 6.6 vCPU-hours."]}}